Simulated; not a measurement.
{"formula": "MgCrF5", "space_group": "Immm", "property": "electric field gradients and quadrupole couplings", "method": {"name": "r²SCAN+U (U = 1 eV on Cr)", "program": "dft", "known_error": "In our tests on 74 crystals, none a known magnet or with a U, 83 quadrupole couplings lay typically 10% from the measured ones, but small ones can be far off, and in four salts with nearly degenerate d orbitals Fe's Mössbauer splittings were mostly 1.6 to 3 times too large."}, "notes": ["The gradients are for atoms at rest. Vzz is the tensor's principal value of largest size. A coupling is the size of eQVzz/h, for the isotope's tabulated quadrupole moment Q (Stone, IAEA, INDC(NDS)-0833, 2021). A site's number counts its element's sites in the structure's order.", "The gradients are those of the magnetic state, whose order, uneven filling of the orbitals or slight distortion can give a site a gradient or an asymmetry that the structure's symmetry forbids. Where it makes a site's atoms differ, the largest is given. An NQR line leaves out the hyperfine field of that order, which would split it.", "The remaining notes are on the crystal's structure and ground state.", "In our tests on five chlorides and bromides, the gap in r²SCAN with a U was up to 1.5 eV too narrow. We have tested no fluoride, whose gap may be several eV too narrow.", "r²SCAN+U can choose the wrong magnetic order, or give one to a crystal that really has none."], "values": {"sites": {"Mg": {"Vzz_1e21_V_per_m2": -3.7, "asymmetry": 0.55, "Vzz_axis": "along c (towards a neighbouring F)", "isotope": "25Mg", "quadrupole_coupling_size_MHz": 17.8, "highest_NQR_line_MHz": 5.08}, "Cr": {"Vzz_1e21_V_per_m2": 0.84, "asymmetry": 0.47, "isotope": "53Cr", "quadrupole_coupling_size_MHz": 3.03, "highest_NQR_line_MHz": 1.57}, "F1": {"Vzz_1e21_V_per_m2": 12.9, "asymmetry": 0.23}, "F2": {"Vzz_1e21_V_per_m2": -7.94, "asymmetry": 0.68}, "F3": {"Vzz_1e21_V_per_m2": 11.0, "asymmetry": 0.09}}}, "structure": {"cell": {"a": 3.699, "b": 6.268, "c": 7.553}, "sites": [["Mg", "2a", 0, 0, 0], ["Cr", "2c", 0.5, 0.5, 0], ["F", "2d", 0.5, 0, 0.5], ["F", "4h", 0, 0.3061, 0.5], ["F", "4i", 0, 0, 0.2491]], "relaxed_in": "r²SCAN+U (U = 1 eV on Cr)", "starting_structure": "a calculated one from the Alexandria database"}, "ground_state": {"method": "r²SCAN+U", "program": "dft", "energy_above_hull_meV_per_atom": 86, "magnetic_order": "antiferromagnetic"}, "notes_on_the_results": {"notes": ["The remaining notes are on the crystal's structure and ground state.", "Another structure of this formula, one built by analogy with a form of BaCrF₅, in space group P2_12_12_1, lies 42 meV per atom below the crystal."]}, "run_times": {"this_property": ["r²SCAN+U single point with electric field gradients (14 atoms, 243 k-points, spin-polarised): 11 s on 16 vCPUs (Intel Xeon)."]}}